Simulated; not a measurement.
{"formula": "La2Mg6Ga3", "space_group": "P-62m", "property": "relaxed structure and formation energy", "method": {"name": "r²SCAN", "program": "dft", "known_error": "On alloys and other crystals with few anions or none in our tests, it missed measured formation enthalpies by 0.05 eV per atom and volumes by 1.5% on average. Its competing phases and elements may have used any of our builds. Put on one zero, their energies agreed within 0.13 meV per atom in nine of ten, but about one magnetic run in fifty ended in another state."}, "notes": ["A learned potential took the relaxation's first steps, and DFT finished it. No distortion of lower symmetry was looked for, except any that an order of spins or orbitals brings, so the crystal may be unstable against one.", "The hull is built from a list of measured and predicted phases of these elements, in the same method. Most of those were relaxed by a learned potential and then loosely by DFT, which in a few left the potential's cell as it was.", "The states at the Fermi level are averaged over about 0.1 eV.", "A label such as Mg1 counts that element's sites, in the structure's order.", "The formation energy is relative to double hcp La, hcp Mg and α-Ga.", "Our list of phases has no other structure of this formula, so none was compared."], "values": {"formation_energy_eV_per_atom": -0.317, "energy_above_hull_meV_per_atom": 76, "cohesive_energy_eV_per_atom": 2.74, "band_gap_eV": 0.0, "states_at_fermi_level_per_eV_per_atom": 0.53, "unenhanced_sommerfeld_coefficient_mJ_per_K2_per_mol_of_atoms": 1.25, "density_g_per_cm3": 3.93, "volume_Å3_per_atom": 24.34, "magnetic_order": "none", "dimensions_of_bonding": 3, "is_polar": false, "nearest_neighbours_Å": {"Mg–Ga": 2.69, "La–Mg": 3.39}, "neighbours": {"La": "9 Mg (3 at 3.39 and 6 at 3.72 Å) and 6 Ga at 3.42 Å", "Mg1": "2 Ga at 2.69 Å (114° apart), 6 Mg (2 at 3.00 and 4 at 3.11 Å) and 2 La at 3.39 Å", "Mg2": "3 Ga (1 at 2.70 and 2 at 2.87 Å), 4 Mg at 3.11 Å and 4 La at 3.72 Å", "Ga": "5 Mg (2 at 2.69, 1 at 2.70 and 2 at 2.87 Å) and 4 La at 3.42 Å"}, "lowest_mixture_of_other_formulas": [{"formula": "LaMg2Ga2", "space_group": "I4/mmm", "share_of_atoms": 0.615, "formation_energy_eV_per_atom": -0.523, "structure_is_from": "OQMD"}, {"formula": "La2Mg17", "space_group": "P6_3/mmc", "share_of_atoms": 0.305, "formation_energy_eV_per_atom": -0.093, "structure_is_from": "the Materials Project"}, {"formula": "LaMgGa", "space_group": "P-62m", "share_of_atoms": 0.08, "formation_energy_eV_per_atom": -0.548, "structure_is_from": "the Materials Project"}], "energy_above_that_mixture_meV_per_atom": 76}, "structure": {"cell": {"a": 8.278, "c": 4.511}, "sites": [["La", "2c", "1/3", "2/3", 0], ["Mg", "3f", 0.209, 0, 0], ["Mg", "3g", 0.7118, 0, 0.5], ["Ga", "3g", 0.385, 0, 0.5]], "relaxed_in": "r²SCAN", "before_relaxation": {"source": "a calculated one from the Alexandria database", "space_group": "P-62m", "cell": {"a": 8.313, "c": 4.5}, "sites": [["La", "2c", "1/3", "2/3", 0], ["Mg", "3f", 0.2085, 0, 0], ["Mg", "3g", 0.7136, 0, 0.5], ["Ga", "3g", 0.3882, 0, 0.5]]}}, "notes_on_the_results": {"notes": ["No lower state came from starting with parallel or opposed spins. The first, coarse run had moments, which died in the relaxation."]}, "run_times": {"relaxation_and_ground_state": ["The learned potential PET-MAD, first guess at the structure, which DFT may not use (11 atoms): 12 s on 4 vCPUs (Intel Xeon).", "r²SCAN single point, 7 runs (11 atoms): from 14 s (200 k-points, light settings) to 25 s (200 k-points, spin-polarised, light settings) on 4 vCPUs (AMD EPYC), summing to 2.3 min.", "r²SCAN single point, 3 runs (22 atoms, spin-polarised, light settings): from 14 s (100 k-points) to 22 s (144 k-points) on 16 vCPUs (AMD EPYC), summing to 51 s.", "r²SCAN relaxation, 2 runs (11 atoms, 225 k-points, spin-polarised, 5 steps): 15 to 20 s each on 16 vCPUs (AMD EPYC).", "r²SCAN single point with band energies (11 atoms, 225 k-points, bands at 98 k-points): 16 s on 16 vCPUs (Intel Xeon).", "Together these used 37 vCPU-minutes."]}}